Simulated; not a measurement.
{"formula": "SrZn(OH)4·H2O", "space_group": "P-1", "property": "Seebeck coefficient against doping and temperature", "of": {"carriers": "holes"}, "method": {"name": "Boltzmann equation at a constant relaxation time, on r²SCAN's bands with spin–orbit coupling", "program": "The DFT code and BoltzTraP2 26.3.1", "known_error": "In our only tests with gaps over 1 eV in r²SCAN, on three oxides and TiCoSb, whose gaps reach 2.2 eV, it fell short of all 14 measured coefficients, typically by a third."}, "notes": ["BoltzTraP2 interpolated the bands from 273 k-points that symmetry leaves distinct, and misses further points near the edges by about 1 meV.", "Each mass is that of one parabolic band with as many holes and the same conductivity or Seebeck coefficient.", "The values without an axis are for grains of all orientations side by side. In so low a symmetry the axes are the conductivity's principal ones, which are found anew at each doping and temperature.", "While one sign of carrier conducts, the coefficient depends on how the relaxation time changes with energy, and not on its length. The second set of values has scattering in proportion to the density of states, which in doped crystals missed measurements by more, nearly always falling short, and sometimes had the wrong sign.", "Doping only moves the Fermi level in the static crystal's bands, which is crude at 10²¹ per cm³. Phonon drag and polarons are left out, and whether the crystal can be so doped or so heated isn't calculated.", "The remaining notes are on the crystal's structure and ground state.", "The gap in r²SCAN is typically 20 to 30% too narrow, by our tests."], "caution": "Some of these results are doubtful; see the notes after them.", "structure": {"cell": {"a": 6.166, "b": 6.324, "c": 7.764, "alpha": 74.98, "beta": 65.69, "gamma": 71.86}, "sites": [["Sr", "2i", 0.058, 0.4071, 0.2523], ["Zn", "2i", 0.4049, 0.7608, 0.23], ["O", "2i", 0.1771, 0.7861, 0.106], ["O", "2i", 0.1829, 0.8961, 0.7098], ["O", "2i", 0.247, 0.3256, 0.9091], ["O", "2i", 0.2805, 0.5144, 0.4307], ["O", "2i", 0.3341, 0.0324, 0.3393], ["H", "2i", 0.0511, 0.017, 0.7782], ["H", "2i", 0.1813, 0.1985, 0.9255], ["H", "2i", 0.236, 0.8129, 0.9682], ["H", "2i", 0.234, 0.9575, 0.5692], ["H", "2i", 0.4194, 0.3987, 0.4448], ["H", "2i", 0.49, 0.0598, 0.3182]], "relaxed_in": "r²SCAN", "starting_structure": "a calculated one from the Materials Project"}, "values": {"net_doping_per_cm3": [1e+18, 1e+19, 1e+20, 1e+21], "seebeck_coefficient_microvolt_per_K": {"300 K": [773, 575, 377, 182], "600 K": [830, 632, 433, 235], "900 K": [860, 661, 463, 264]}, "seebeck_coefficient_with_scattering_by_density_of_states_microvolt_per_K": {"300 K": [734, 536, 339, 151], "600 K": [807, 609, 411, 214], "900 K": [850, 651, 453, 256]}, "seebeck_coefficient_by_axis_microvolt_per_K": {"best conducting": {"300 K": [773, 575, 377, 186], "600 K": [829, 630, 432, 232], "900 K": [853, 655, 456, 257]}, "second": {"300 K": [773, 575, 376, 173], "600 K": [826, 627, 429, 232], "900 K": [860, 662, 463, 265]}, "third": {"300 K": [774, 576, 378, 184], "600 K": [838, 640, 441, 244], "900 K": [872, 673, 475, 277]}}, "conductivity_over_relaxation_time_1e18_per_ohm_m_s": {"300 K": [0.0045, 0.045, 0.45, 4.1], "600 K": [0.003, 0.03, 0.3, 2.8], "900 K": [0.0022, 0.022, 0.22, 2.1]}, "conductivity_over_relaxation_time_by_axis_1e18_per_ohm_m_s": {"best conducting": {"300 K": [0.0065, 0.065, 0.64, 6.0], "600 K": [0.0043, 0.043, 0.43, 4.1], "900 K": [0.0031, 0.031, 0.31, 3.0]}, "second": {"300 K": [0.0041, 0.041, 0.4, 3.6], "600 K": [0.0026, 0.026, 0.26, 2.4], "900 K": [0.0019, 0.019, 0.19, 1.8]}, "third": {"300 K": [0.003, 0.03, 0.3, 2.8], "600 K": [0.0021, 0.021, 0.21, 2.0], "900 K": [0.0016, 0.016, 0.16, 1.5]}}, "fermi_level_below_the_valence_band_top_eV": {"300 K": [-0.18, -0.12, -0.06, 0.01], "600 K": [-0.41, -0.29, -0.17, -0.05], "900 K": [-0.66, -0.48, -0.3, -0.11]}, "conductivity_mass_in_electron_masses": {"300 K": [6.2, 6.2, 6.3, 6.8], "600 K": [9.4, 9.4, 9.5, 10], "900 K": [13, 13, 13, 13]}, "seebeck_mass_in_electron_masses": {"300 K": [8.7, 8.7, 8.7, 8.2], "600 K": [6.8, 6.8, 6.7, 6.5], "900 K": [5.7, 5.7, 5.7, 5.5]}, "highest_power_factor_over_relaxation_time_1e10_W_per_m_K2_s": {"300 K": 14, "600 K": 15, "900 K": 15}, "doping_at_that_power_factor_per_cm3": {"300 K": 1e+21, "600 K": 1e+21, "900 K": 1e+21}, "seebeck_coefficient_at_that_power_factor_microvolt_per_K": {"300 K": 182, "600 K": 235, "900 K": 264}, "gap_of_these_bands_eV": 4.21}, "ground_state": {"method": "r²SCAN", "program": "dft", "energy_above_hull_meV_per_atom": 0, "magnetic_order": "none"}, "notes_on_the_results": {"notes": ["The holes are so heavy that they may hop rather than move in bands, which the calculation assumes.", "The bands have a gap of 4.21 eV, against a gap of 4.21 eV without spin–orbit coupling.", "Within 0.3 eV of their top, the valence bands have maxima at the zone-boundary point k = (0, 0, 0.5) (one valley), at the zone-boundary point k = (0, 0.5, 0) (one valley, 0.01 eV lower), at Γ (one valley, 0.09 eV lower), at the zone-boundary point k = (0.5, 0, 0) (one valley, 0.13 eV lower) and further off at other points. Here k is in the reciprocal axes of the conventional cell. Valleys with a barrier of under 15 meV between them count as one.", "The highest power factor is sought among the dopings of 10¹⁷ to 10²¹ per cm³ that give the coefficient the carriers' own sign, and leave the Fermi level within 0.5 eV of the gap. At 300, 600 and 900 K it is still rising at one of those limits."]}, "run_times": {"this_property": ["r²SCAN+SOC single point with band energies, 3 runs (26 atoms, 48 k-points): from 23 s (bands at 71 k-points) to 61 s (bands at 160 k-points) on 16 vCPUs (AMD EPYC), summing to 1.9 min.", "BoltzTraP2, band interpolation and Boltzmann transport (26 atoms, 12 bands, 273 irreducible k-points): 8 s on 4 vCPUs (AMD EPYC).", "BoltzTraP2, band interpolation and search for valleys (26 atoms, 12 bands, 273 irreducible k-points): 4 s on 4 vCPUs (AMD EPYC).", "Together these used 31 vCPU-minutes."]}}